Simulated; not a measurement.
{"formula": "Cs3ClF6", "space_group": "Immm", "property": "refractive index and optical absorption", "method": {"name": "r²SCAN by independent particles, moved to HSE06's gap, without excitons, local fields, phonons or spin–orbit coupling", "program": "dft", "known_error": "In our tests on 54 crystals with direct gaps over 1.2 eV, it missed the refractive index measured below the gap by 3% on average, while Abbe numbers were about a quarter too high, and absorption near the edge was often only half the measured."}, "notes": ["Local fields, which are strong in a molecule or a molecular ion, would lower the index most along its bonds, and can halve the birefringence.", "The onsets rest on HSE06's gap, which is too narrow in such halides, and leave out excitons, which lower a real edge and so take back part of that error. In our tests on five, that gap lay from 1.5 eV under the measured edge of absorption to 0.3 above it.", "Coordinates of k are in the reciprocal axes of the conventional cell.", "The remaining notes are on the crystal's structure and ground state.", "The gap of a halide in r²SCAN is typically 25 to 35% too narrow, by our tests."], "structure": {"cell": {"a": 4.996, "b": 6.051, "c": 15.019}, "sites": [["Cs", "2a", 0, 0, 0], ["Cs", "4j", 0.5, 0, 0.2785], ["Cl", "2c", 0.5, 0.5, 0], ["F", "4i", 0, 0, 0.1886], ["F", "8l", 0, 0.2124, 0.4149]], "relaxed_in": "r²SCAN", "starting_structure": "a calculated one from the Alexandria database"}, "values": {"refractive_index_at_long_wavelengths": 1.58, "electronic_permittivity": 2.49, "refractive_index_at_589_nm": 1.6, "refractive_index_at_589_nm_by_polarisation": {"along a": 1.46, "along b": 1.66, "along c": 1.66}, "birefringence_at_long_wavelengths": 0.18, "birefringence_at_589_nm": 0.195, "abbe_number": 42, "onset_of_direct_absorption_at_1_per_μm_eV": 4.41, "onset_above_band_gap_eV": 0.18, "onset_of_direct_absorption_at_10_per_μm_eV": 6.62, "direct_absorption_at_589_nm_per_μm": 0, "efficiency_of_an_ideal_solar_cell_0.5_μm_thick_by_direct_absorption_percent": 0.0}, "ground_state": {"method": "r²SCAN", "program": "dft", "energy_above_hull_meV_per_atom": 16, "magnetic_order": "none"}, "notes_on_the_results": {"notes": ["Every transition is moved up by 1.44 eV, which makes the least direct gap 4.27 eV, as in HSE06. The band gap in HSE06 is 4.23 eV, and without phonons nothing is absorbed between the two.", "The transition across r²SCAN's least direct gap, at the zone-boundary point k = (0.5, 0, 0.5), is forbidden or nearly so: its Kane energy 2|p|²/m is under 0.01 eV. The first transition at that point whose mean Kane energy is 1 eV or more lies 2.38 eV higher.", "Some polarisation reaches 1 per μm at 4.38 eV, and at 4.54 eV all of them do, a spread of 0.16 eV. By axis, it is first reached at 4.54 eV along a, 4.49 eV along b and 4.38 eV along c.", "Up to 11 eV, the mean ε₂, smoothed by 0.1 eV, has 5 peaks, of which the lowest in energy and the most prominent are 0.32 at 4.7 eV, 8.7 at 6.7 eV, 0.63 at 7.3 eV and 7.0 at 9.0 eV.", "The remaining notes are on the crystal's structure and ground state.", "The crystal's relaxation began in space group P2_1/c with 20 atoms in the primitive cell, and ended within 0.03 Å of the higher symmetry of space group Immm."]}, "run_times": {"this_property": ["HSE06 single point with band energies (10 atoms, 48 k-points, bands at 4 k-points): 23 s on 16 vCPUs (Intel Xeon).", "r²SCAN single point with independent-particle optics (10 atoms, 72 k-points, 81 bands, k·p interpolation between the k-points): 39 s on 4 vCPUs (Intel Xeon).", "r²SCAN single point with independent-particle optics (10 atoms, 72 k-points, 1 k-point for the optics, 20 empty bands): 16 s on 4 vCPUs (Intel Xeon).", "Together these used 9.8 vCPU-minutes."]}}